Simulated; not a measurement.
{"formula": "Ir3Si5", "space_group": "P2_1/c", "property": "point defect", "of": {"defect": "Ge on Si's site", "site": ["Si", "4e", 0.4473, 0.2197, 0.3066]}, "method": {"name": "r²SCAN supercell at one k-point, searched from several starting structures in PBEsol, corrected for its size, and set against HSE06's band edges", "program": "VASP 6.6.1, with our DFT code for the band edges and the permittivity, and pydefect 0.10.1 for the correction", "known_error": "This sort of defect wasn't checked systematically, but donors' levels deeper than 0.1 eV were 0.4 eV from measured ones on average, and anion vacancies' 0.6 eV; formation energies were 0.5 eV off for Schottky and Frenkel pairs, nearly all in halides, and a like calculation of neutral oxygen vacancies was 0.8 eV off."}, "notes": ["The remaining notes are on the crystal's structure and ground state.", "In an intermetallic compound, boride, carbide or silicide of a transition metal, the gap in r²SCAN can be too wide as well as too narrow."], "caution": "Some of these results are doubtful; see the notes after them.", "values": {"host_band_gap_eV": 1.5, "stable_charges": [0], "transition_levels": [], "formation_energy_with_fermi_level_at_valence_band_top_eV": {"0": 0.02, "-2": 3.18}, "formation_energy_with_fermi_level_in_mid_gap_eV": 0.02, "growth_for_these_energies": {"favours_the_defect": "most", "chemical_potentials_from_elements_at_0_K_eV": {"Ge": 0.0, "Si": -0.38}, "in_equilibrium_with": ["elemental Ge", "solid Ir₃Si₄ from the Materials Project"]}}, "structure": {"cell": {"a": 6.427, "b": 14.223, "c": 11.563, "beta": 116.51}, "sites": [["Ir", "4e", 0.0491, 0.2475, 0.2557], ["Ir", "4e", 0.0801, 0.5432, 0.2725], ["Ir", "4e", 0.2332, 0.6642, 0.9941], ["Ir", "4e", 0.236, 0.6662, 0.6329], ["Ir", "4e", 0.4283, 0.0983, 0.1111], ["Ir", "4e", 0.4324, 0.0933, 0.6033], ["Si", "4e", 0.0482, 0.1495, 0.0912], ["Si", "4e", 0.0732, 0.1573, 0.4316], ["Si", "4e", 0.1339, 0.1094, 0.6716], ["Si", "4e", 0.1387, 0.1133, 0.8912], ["Si", "4e", 0.2569, 0.5105, 0.924], ["Si", "4e", 0.2587, 0.5123, 0.7052], ["Si", "4e", 0.328, 0.5566, 0.165], ["Si", "4e", 0.3507, 0.5627, 0.5086], ["Si", "4e", 0.3827, 0.7482, 0.8562], ["Si", "4e", 0.4473, 0.2197, 0.3066]], "relaxed_in": "r²SCAN", "starting_structure": "a calculated one from the Materials Project"}, "ground_state": {"method": "r²SCAN", "program": "our DFT code", "energy_above_hull_meV_per_atom": 0, "magnetic_order": "none"}, "notes_on_the_results": {"notes": ["Charges from +2 to −2 were calculated, in a supercell of 128 atoms whose images lie 11.6 Å apart. There, at one mean-value k-point, away from Γ, VASP relaxed 16 defect structures with PBEsol, and then, with r²SCAN, the best at each charge that the defect held. A relaxation stops, often at its first step in the second functional, once it is predicted to gain under 4 meV more in the first or 8 meV in the second, and that gain is counted. One that runs out of steps may have up to 50 meV left. The size correction (after Kumagai and Oba) uses a static permittivity of 29 to 33 by axis. Of three sites it is on the one that is lowest at a charge of 0, by 0.29 and 0.52 eV in PBEsol. Its other charges were started only there, and on another site its levels may differ. Of the ten sites that Si has, only three were calculated.", "Aligned by the mean electrostatic potential, HSE06's valence-band top lies 0.29 eV below r²SCAN's, and its conduction-band bottom 0.11 eV above r²SCAN's, whose gap is 1.10 eV with the supercell's settings. These values leave out spin–orbit coupling, which narrows the ground state's gap by 0.06 eV. Unless it is said below, a deep level stays put while those edges move, so its depth changes by that edge's shift.", "The defect is neutral at every Fermi level, with no level in the gap. No negative state was found to be stable in the gap (though the crossing (0/−2) lies only 0.08 eV inside the conduction band).", "At a charge of 0, it has 4 Ir at 2.42 to 2.86 Å and 3 Si at 2.66 to 2.86 Å, where Si had 4 Ir at 2.39 to 2.80 Å and 3 Si at 2.60 to 2.84 Å.", "At a charge of −2, where it isn't stable, the last carriers may be the band's own, which only so small a cell holds near the defect. An electron that might trap itself beside it wasn't sought. Only the nearest neighbours are listed, so longer bonds may be left out."]}, "run_times": {"this_property": ["Our DFT code, r²SCAN single point (64 atoms, 12 k-points): 14 s on 16 vCPUs (AMD EPYC).", "Our DFT code, HSE06 single point with band energies (64 atoms, 6 k-points, bands at 3 k-points): 5.0 min on 32 vCPUs (AMD EPYC).", "Our DFT code, r²SCAN single point with band energies (64 atoms, 24 k-points, bands at 4 k-points): 25 s on 16 vCPUs (AMD EPYC).", "Our DFT code, r²SCAN DFPT Γ-point phonons, permittivity and Born charges with their ground state (64 atoms, 36 k-points, further k-points of its own for the field's response): 37 min on 16 vCPUs (AMD EPYC).", "pydefect, finite-size charge corrections, 14 runs: 2 to 3 s each on 4 vCPUs (AMD EPYC), summing to 32 s.", "Its runs, timed or not, include those on the perfect crystal, and any on an element, but not those behind its hull of competing phases."]}}